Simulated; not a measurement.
{"formula": "Sr2FeMoO6", "space_group": "C2/m", "property": "optical response and colour of a metal", "method": {"name": "r²SCAN+U (U = 2.5 eV on Fe and 2.7 eV on Mo)", "program": "dft", "known_error": "In our tests on 21 metals, its reflectance near 633 nm missed the measured one by 4 percentage points in the median, but by 19 to 28 in copper, TiN and AuAl₂, and in an earlier test by 38 in VN."}, "notes": ["The spectrum is that of independent particles, without local fields or spin–orbit coupling. The free electrons' damping isn't calculated, but taken as 0.1 eV. The transitions between bands are smeared by 0.1 eV, and their lifetimes, which would smooth peaks and dips, are left out.", "A reflectance is a flat surface's at normal incidence, and the colour is that of its mirror reflection in daylight. They and ε are means over polarisations. The film is free-standing and has that mean ε, and the sunlight is AM1.5G. The sphere is far smaller than the wavelength, and a value for a range is a mean over photon energy. The dip is the lowest clear local minimum from 390 to 750 nm, and its place is only rough.", "These are the figures of the magnetic order that is given, and can change much with that order. The plasma energy and colour can be far off if the moments are false.", "The remaining notes are on the crystal's structure and ground state.", "The crystal's structure is within 0.1 Å of space group I4/m.", "r²SCAN+U can choose the wrong magnetic order, or give one to a crystal that really has none.", "With a U, an order of the d orbitals can distort a crystal far more than it really does."], "caution": "The crystal's structure or ground state is in some doubt; see the notes after the results.", "values": {"unscreened_plasma_energy_of_free_electrons_eV": null, "polarisation_of_plasmon_and_onset": "none, as they are those of the mean ε", "lowest_plasmon_eV": null, "interband_onset_eV": 0.73, "reflectance_percent": {"450 nm": 19, "550 nm": 14, "633 nm": 10, "650 nm": 10}, "permittivity_at_633_nm": {"ε1": 3.8, "ε2": 0.39}, "dip_in_reflectance": {"wavelength_nm": 700, "reflectance_percent": 8}, "interband_ε2": {"0.5 eV": 0.13, "0.75 eV": 1.6, "1 eV": 8.2, "1.25 eV": 3.5, "1.5 eV": 2.6, "2 eV": 0.31, "3 eV": 1.2, "5 eV": 4.2}, "colour_CIELAB": {"L*": 44, "a*": -2, "b*": -10, "C*": 11}, "sunlight_absorbed_by_an_opaque_piece_percent": 82, "daylight_through_a_10_nm_film_percent": 93, "width_of_hyperbolic_range_eV": 0.1, "absorption_of_a_small_sphere_in_water_um2_per_um3": {"400 to 700 nm": 1.8, "700 to 1350 nm": 8.6}, "mean_interband_ε2_from_800_to_2500_nm": 3.7}, "structure": {"cell": {"a": 7.814, "b": 8.009, "c": 5.522, "beta": 134.58}, "sites": [["Sr", "4g", 0, 0.2508, 0], ["Fe", "2c", 0, 0, 0.5], ["Mo", "2d", 0, 0.5, 0.5], ["O", "4h", 0, 0.2521, 0.5], ["O", "4i", 0.2201, 0, 0.4266], ["O", "4i", 0.2873, 0, 0.0046]], "relaxed_in": "r²SCAN+U (U = 2.5 eV on Fe and 2.7 eV on Mo)", "starting_structure": "a measured one from the Crystallography Open Database"}, "ground_state": {"method": "r²SCAN+U", "program": "dft", "energy_above_hull_meV_per_atom": 0, "magnetic_order": "ferrimagnetic"}, "notes_on_the_results": {"notes": ["In this method it is a semimetal, whose few free carriers depend on how the Fermi level is smeared. Their plasma energy comes out about 1.4 eV (1.6 at 3° from c, 1.4 nearly perpendicular to the bc plane and 1.1 along b), which is too rough to count as a value, and the plasmon gets none either.", "Up to 8 eV, the mean ε₂ of the transitions between bands has local peaks of 8.2 at 1.0 eV, 5.4 at 3.9 eV and 4.2 at 7.0 eV. It first reaches 1 at 0.73 eV.", "At 633 nm, depending on the polarisation, the reflectance runs from 8 to 14%, a contrast of 6 points.", "Between 0.5 and 5 eV, a small sphere of it in water absorbs with its most prominent peak at 1.52 eV, where its cross-section for each volume is 11 μm² per μm³ and ε is 0.63 + 3.0i for the polarisation that absorbs most. By 5 eV that cross-section has risen further, to 36. The sphere's plasmon needs ε₁ near −3.5 and a small ε₂.", "From 0.40 eV to 0.50 eV the crystal is hyperbolic: ε₁ is negative for one polarisation and positive for another, and in both larger in size than ε₂. The loss matters least at 0.43 eV, where ε is −5.8 + 3.1i along c and 3.3 + 1.5i along b. Its lower end is set by the positive ε₁, where ε is 1.7 + 2.0i along b. Its upper end is set by the negative ε₁, where ε is −1.7 + 1.9i at 11° from c.", "The remaining notes are on the crystal's structure and ground state.", "An atom of Fe has a shortest bond of 2.01 Å, against 1.86 in the starting structure. So it may have ended in a higher spin state than the real crystal's, and then the structure, moments and gap aren't the real one's.", "The crystal's relaxation began in space group I4/mmm with 10 atoms in the primitive cell, and didn't keep that symmetry.", "The crystal comes out as a metal with its U, which suits insulators: a U favours moments, and an order of charges or orbitals that would open a gap can be missed."]}, "run_times": {"this_property": ["r²SCAN+U single point with independent-particle optics (10 atoms, 9×9×9 k-mesh, 60 empty bands, spin-polarised): 38 min on 16 vCPUs (AMD EPYC)."]}}